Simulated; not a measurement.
{"formula": "RaPbF4", "space_group": "P4/nmm", "property": "band gap", "method": {"name": "HSE06, without phonons or spin–orbit coupling, but for the values that name the coupling", "program": "dft", "known_error": "In our tests on ten halides of Tl or Pb, HSE06 without spin–orbit coupling missed the measured gap by 0.3 eV on average, either way."}, "notes": ["The change that spin–orbit coupling makes to the gap is from HSE06 made self-consistent with it.", "In our tests on five halides of Tl or Pb, HSE06's gap with the coupling was 0.4 to 1.0 eV narrower than the measured one.", "The remaining notes are on the crystal's structure and ground state.", "Nearly all the compounds of Ra from which the hull is built are copies of like elements' compounds, so a missing competing phase is likelier than usual."], "values": {"band_gap_eV": 5.26, "gap_type": "direct", "valence_top_at": "M", "conduction_bottom_at": "M", "least_direct_gap_eV": 5.26, "band_gap_with_spin_orbit_eV": 5.02, "least_direct_gap_with_spin_orbit_eV": 5.02}, "structure": {"origin_choice": 2, "cell": {"a": 4.552, "c": 10.254}, "sites": [["Ra", "2c", 0.25, 0.25, 0.1398], ["Pb", "2c", 0.25, 0.25, 0.6037], ["F", "2a", 0.75, 0.25, 0], ["F", "2c", 0.25, 0.25, 0.8148], ["F", "4f", 0.75, 0.25, 0.3363]], "relaxed_in": "r²SCAN+rVV10", "starting_structure": "a guess, made by putting other elements into another crystal's structure, with its cell estimated from like compounds, by learned potentials and a fit to DFT's volumes"}, "ground_state": {"method": "r²SCAN+rVV10", "program": "dft", "energy_above_hull_meV_per_atom": 6, "band_gap_eV": 4.58, "band_gap_with_spin_orbit_eV": 4.33, "magnetic_order": "none"}, "run_times": {"this_property": ["HSE06 single point (12 atoms, 32 k-points): 19 s on 16 vCPUs (Intel Xeon).", "HSE06 single point with band energies (12 atoms, 16 k-points, bands at 2 k-points): 12 s on 16 vCPUs (Intel Xeon).", "HSE06+SOC single point with band energies (12 atoms, 16 k-points, bands at 2 k-points): 3.2 min on 32 vCPUs (Intel Xeon).", "Together these used 1.8 vCPU-hours."]}}